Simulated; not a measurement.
{"conductor": "Nb (bcc)", "space_group": "Im-3m (229)", "shape": "a free-standing wire along [100]", "atoms_in_the_bare_cut's_repeat": "Nb33", "nominal_diameter_nm_at_r²SCAN's_lattice": 1.52, "series": ["The wires of Nb (bcc) along [100]"], "about": "The ballistic conductance counts the channels that are open along the current, with the atoms at rest. It's the most that this perfect periodic structure could pass, with ideal contacts, and isn't a resistivity: a real line conducts far less once it's longer than a mean free path, and roughness can scatter its surface's states most.", "method": "Plane-wave PAW DFT in VASP, in r²SCAN, PBEsol, RPBE and PBEsol+SOC, at 450 eV, with the datasets Nb_pv, about 11 Å of vacuum and no dipole correction. The structure is r²SCAN's, and in PBEsol and RPBE it's scaled evenly to that method's own bulk volume, without being relaxed again. PBEsol+SOC adds spin–orbit coupling to PBEsol's converged potential, without further self-consistency. The self-consistent run, which gives the work function, has a Gaussian smearing of 0.06 eV, and k-points that span 60 Å or more. In its fixed potential we took the bands and their slopes at 57 k-points in r²SCAN, on a mesh that is 3 times as fine near the Fermi level. Our own script then continued each level linearly across its cell of that mesh, found the chemical potential at 300 K, and averaged the number of open channels over the electrons' energies. The bulk's values are calculated likewise, along the same direction. The nominal diameter and cross-section are those of a cylinder that holds the conductor's atoms at the bulk's mean volume for an atom. The excess energy is at 0 K, over as much of the bulk crystal as its atoms make. 1 fΩ m² is 10⁻¹⁵ Ω m², and one quantum is 77.5 µS.", "structure_found_by": "Of the round cuts of about this diameter through the crystal, we took the one that breaks the fewest bonds for its girth, by a count of bonds and not by DFT. It keeps r²SCAN's bulk lattice along its axis, in the shortest repeat. PBEsol relaxed all its atoms, both as cut and from a shaken start with no symmetry. The shaken one ended no lower, to within 10 meV, so r²SCAN then relaxed the other. Longer repeats and other packings weren't searched, so it needn't be the lowest form, and a real wire might reconstruct or break up. r²SCAN's relaxation has 0.1 eV of smearing, and k-points that span 40 Å or more. With those it also tried a start with parallel moments and one with mixed signs. The cell is 0.007 eV lower with moments, so it was relaxed again with them, and the other methods start from those. Each method's final run also started from larger moments, whose state is taken, with no further relaxation, if it's over 3 meV lower. Another magnetic order may be lower still.", "tests": "Our sums gave free electrons' exact conductance within 1% in one, two and three dimensions, but they can miscount at a node or a small gap, usually upwards, unless the mesh there is very fine. Several metals' bulk conductances are within about 1% of those that a second code, our DFT code, gave by another method, and CoSi's and CuAl2's within 3%. A finer mesh moved most tested bulks' by at most about 1%. In six wires, of Cu, Ru, Mo, NiAl, CoSi and NbAs, a cutoff of 600 eV, 5 Å more vacuum or denser k-points in the self-consistent run moved r²SCAN's conductance by at most 1.3%, its excess energy by 0.2% and its work function by 0.09 eV (2%). Two other settings matter more. ", "lab_check": "The conductance hasn't been checked against measurements. The work functions missed our check, on 24 clean faces of ten elements, in films of 1.5 nm or more, against Derry, Kern and Worth's recommended values (as arXiv:1902.07811 quotes them). On average r²SCAN's were 0.28 eV (5.9%) off, PBEsol's 0.20 eV (4.2%) and RPBE's 0.41 eV (8.7%), mostly too low, where our mark was 5%. Their changes between faces were 38 to 43% off, against a mark of 35%, though about 89% had the right sign.", "doubts": ["Some of these results are doubtful; see the notes after them."], "results": {"r²SCAN": {"ballistic_conductance_along": {"[100]": {"in_quanta_of_2e2_over_h": 23.9, "per_area_of_the_cross_section_per_fOhm_m2": 1.02, "the_bulk's_per_fOhm_m2": 1.91, "over_the_bulk's": 0.532, "quanta_with_the_chemical_potential_shifted_by_eV": {"-0.2": 27.7, "-0.1": 26.1, "+0.1": 22.9, "+0.2": 23.8}, "percent_in_the_up_spin": 53, "conductivity_over_the_bulk's_if_all_states_had_one_lifetime": 0.352}}, "density_of_states_at_the_chemical_potential_per_eV_and_atom_of_the_conductor": 1.19, "the_bulk's_density_of_states": 1.43, "work_function_eV": 3.88, "excess_energy_eV_per_atom": 0.71, "excess_energy_per_nominal_surface_J_m2": 2.37, "moments_in_the_atoms'_spheres_muB": {"least": -0.03, "most": 0.26, "sum": 0.68}}, "PBEsol": {"lengths_scaled_by": 0.9894, "ballistic_conductance_along": {"[100]": {"in_quanta_of_2e2_over_h": 23.7, "per_area_of_the_cross_section_per_fOhm_m2": 1.03, "the_bulk's_per_fOhm_m2": 1.98, "over_the_bulk's": 0.521, "quanta_with_the_chemical_potential_shifted_by_eV": {"-0.2": 27.9, "-0.1": 25.1, "+0.1": 23.0, "+0.2": 24.0}, "conductivity_over_the_bulk's_if_all_states_had_one_lifetime": 0.312}}, "density_of_states_at_the_chemical_potential_per_eV_and_atom_of_the_conductor": 1.39, "the_bulk's_density_of_states": 1.44, "work_function_eV": 3.96, "excess_energy_eV_per_atom": 0.737, "excess_energy_per_nominal_surface_J_m2": 2.51, "moments_in_the_atoms'_spheres_muB": "none"}, "RPBE": {"lengths_scaled_by": 1.0061, "ballistic_conductance_along": {"[100]": {"in_quanta_of_2e2_over_h": 23.9, "per_area_of_the_cross_section_per_fOhm_m2": 1.01, "the_bulk's_per_fOhm_m2": 1.89, "over_the_bulk's": 0.531, "quanta_with_the_chemical_potential_shifted_by_eV": {"-0.2": 27.9, "-0.1": 25.6, "+0.1": 23.5, "+0.2": 24.0}, "conductivity_over_the_bulk's_if_all_states_had_one_lifetime": 0.332}}, "density_of_states_at_the_chemical_potential_per_eV_and_atom_of_the_conductor": 1.37, "the_bulk's_density_of_states": 1.55, "work_function_eV": 3.72, "excess_energy_eV_per_atom": 0.629, "excess_energy_per_nominal_surface_J_m2": 2.07, "moments_in_the_atoms'_spheres_muB": "none"}, "PBEsol+SOC": {"lengths_scaled_by": 0.9894, "ballistic_conductance_along": {"[100]": {"in_quanta_of_2e2_over_h": 23.3, "per_area_of_the_cross_section_per_fOhm_m2": 1.01, "the_bulk's_per_fOhm_m2": 1.97, "over_the_bulk's": 0.513, "quanta_with_the_chemical_potential_shifted_by_eV": {"-0.2": 27.4, "-0.1": 24.7, "+0.1": 22.0, "+0.2": 23.3}, "conductivity_over_the_bulk's_if_all_states_had_one_lifetime": 0.299}}, "density_of_states_at_the_chemical_potential_per_eV_and_atom_of_the_conductor": 1.39, "the_bulk's_density_of_states": 1.45}}, "agreement_on_the_conductance_per_area": {"[100]": {"range_across_methods_as_percent_of_their_mean": 2, "it_is": "below the bulk's in every method"}}, "inside_the_wire": {"about": "In r²SCAN. The shares of the conductance along [100] weigh each state by its projections on the atoms' spheres, which favour d orbitals.", "a_bond_joins_atoms_of_the_ideal_cut_within_A": 3.45, "percent_of_the_bulk's_bonds_lost": 19, "mean_change_in_a_bond's_length_percent": -1.7, "widest_distance_across_between_nuclei_A": 14.3, "percent_of_atoms_that_lost_a_bond": 61, "percent_of_the_conductance_on_those": 62}, "structure_in_r²SCAN": {"repeat_A": [[3.3199, 0.0, 0.0]], "currents'_directions": {"[100]": [1.0, 0.0, 0.0]}, "atoms_A": [["Nb", 0.0, 5.802, 10.763], ["Nb", 1.66, 5.815, 13.07], ["Nb", 1.66, 8.11, 10.775], ["Nb", 0.0, 8.102, 13.062], ["Nb", 1.66, 3.454, 10.779], ["Nb", 1.66, 5.819, 8.415], ["Nb", 0.0, 3.464, 13.066], ["Nb", 0.0, 8.106, 8.425], ["Nb", 0.0, 5.784, 15.387], ["Nb", 0.0, 10.427, 10.744], ["Nb", 0.0, 3.529, 8.487], ["Nb", 1.66, 8.112, 15.386], ["Nb", 1.66, 10.426, 13.072], ["Nb", 1.66, 3.477, 15.382], ["Nb", 1.66, 10.422, 8.437], ["Nb", 0.0, 1.166, 10.766], ["Nb", 0.0, 5.807, 6.124], ["Nb", 1.66, 1.123, 13.05], ["Nb", 0.0, 10.42, 15.379], ["Nb", 1.66, 8.091, 6.083], ["Nb", 1.66, 1.226, 8.449], ["Nb", 1.66, 3.491, 6.184], ["Nb", 1.66, 5.773, 17.716], ["Nb", 1.66, 12.756, 10.732], ["Nb", 0.0, 8.114, 17.729], ["Nb", 0.0, 1.269, 15.183], ["Nb", 0.0, 12.769, 13.074], ["Nb", 0.0, 10.223, 6.23], ["Nb", 0.0, 3.649, 17.582], ["Nb", 0.0, 12.623, 8.608], ["Nb", 1.66, 10.232, 17.583], ["Nb", 1.66, 12.624, 15.191], ["Nb", 0.0, 1.372, 6.33]], "their_moments_muB": [0.0, 0.0, 0.0, 0.0, 0.01, 0.01, 0.0, 0.0, 0.0, 0.0, 0.01, 0.0, 0.0, -0.01, -0.01, 0.06, 0.06, -0.02, -0.01, -0.01, -0.02, -0.02, 0.0, 0.01, -0.01, 0.06, -0.01, 0.06, -0.01, -0.01, 0.04, 0.04, 0.21]}, "notes_on_the_results": {"doubts": ["It has moments in r²SCAN, unlike the bulk in these runs. r²SCAN tends to overestimate a metal's moments, so they may be too large or spurious.", "The methods differ by over half on the largest moment, which is part of their spread.", "Its moments gain only 7 meV, on few k-points, and weren't checked on denser ones, which removed some such gains in other wires."]}, "run_times": ["r²SCAN relaxation of a bulk crystal, in VASP, 2 runs (1 atoms): 17 to 34 s each on 16 vCPUs (AMD EPYC).", "r²SCAN bands of a bulk crystal, in VASP (1 atoms): 292 s on 16 vCPUs (Intel Xeon).", "PBEsol relaxation of a bulk crystal, in VASP, 2 runs (1 atoms): 4 to 11 s each on 16 vCPUs (AMD EPYC).", "PBEsol bands of a bulk crystal, in VASP (1 atoms): 96 s on 16 vCPUs (AMD EPYC).", "RPBE relaxation of a bulk crystal, in VASP, 2 runs (1 atoms): 6 to 15 s each on 16 vCPUs (AMD EPYC, Intel Xeon).", "RPBE bands of a bulk crystal, in VASP (1 atoms): 129 s on 16 vCPUs (AMD EPYC).", "PBEsol bands with spin–orbit coupling of a bulk crystal, in VASP (1 atoms): 426 s on 16 vCPUs (AMD EPYC).", "PBEsol relaxation of a wire, in VASP, 2 runs (33 atoms): 2,283 to 4,085 s each on 32 vCPUs (Intel Xeon).", "r²SCAN relaxation of a wire, in VASP, 2 runs (33 atoms): 2,805 to 2,940 s each on 32 vCPUs (AMD EPYC).", "r²SCAN single point of a wire, in VASP, 3 runs (33 atoms): 3,124 to 7,265 s each on 32 vCPUs (AMD EPYC).", "r²SCAN bands of a wire, in VASP (33 atoms): 20,602 s on 32 vCPUs (AMD EPYC).", "r²SCAN single point of a bulk crystal, in VASP (1 atoms): 33 s on 16 vCPUs (Intel Xeon).", "PBEsol bands of a wire, in VASP (33 atoms): 10,727 s on 32 vCPUs (AMD EPYC).", "PBEsol single point of a wire, in VASP (33 atoms): 1,223 s on 32 vCPUs (AMD EPYC).", "PBEsol single point of a bulk crystal, in VASP (1 atoms): 13 s on 16 vCPUs (Intel Xeon).", "RPBE bands of a wire, in VASP (33 atoms): 9,999 s on 32 vCPUs (AMD EPYC).", "RPBE single point of a wire, in VASP (33 atoms): 1,748 s on 32 vCPUs (AMD EPYC).", "RPBE single point of a bulk crystal, in VASP (1 atoms): 15 s on 16 vCPUs (AMD EPYC).", "PBEsol bands with spin–orbit coupling of a wire, in VASP (33 atoms): 17,270 s on 32 vCPUs (Intel Xeon)."]}